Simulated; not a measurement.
{"formula": "BaSrCu4", "space_group": "Immm", "property": "electric field gradients and quadrupole couplings", "method": {"name": "r²SCAN", "program": "dft", "known_error": "In our tests on 74 crystals, 83 quadrupole couplings of various elements lay typically 10% from the measured ones, and within 25% four times in five, though small ones can be far off."}, "notes": ["The gradients are for atoms at rest. Vzz is the tensor's principal value of largest size. A coupling is the size of eQVzz/h, for the isotope's tabulated quadrupole moment Q (Stone, IAEA, INDC(NDS)-0833, 2021)."], "caution": "Some of these results are doubtful; see the notes after them.", "structure": {"cell": {"a": 4.285, "b": 7.434, "c": 8.764}, "sites": [["Ba", "2a", 0, 0, 0], ["Sr", "2c", 0.5, 0.5, 0], ["Cu", "8l", 0, 0.3335, 0.2462]], "relaxed_in": "r²SCAN", "starting_structure": "a calculated one from the Alexandria database"}, "values": {"sites": {"Ba": {"Vzz_1e21_V_per_m2": -6.6, "asymmetry": 0.12, "isotope": "137Ba", "quadrupole_coupling_size_MHz": 37.7, "highest_NQR_line_MHz": 18.9}, "Sr": {"Vzz_1e21_V_per_m2": -3.61, "asymmetry": 0.11, "isotope": "87Sr", "quadrupole_coupling_size_MHz": 26.6, "highest_NQR_line_MHz": 4.43}, "Cu": {"Vzz_1e21_V_per_m2": 4.79, "asymmetry": 0.01, "Vzz_axis": "at 82° to its shortest bond (to Cu)", "isotope": "63Cu", "quadrupole_coupling_size_MHz": 25.5, "highest_NQR_line_MHz": 12.7}}}, "ground_state": {"method": "r²SCAN", "program": "dft", "energy_above_hull_meV_per_atom": 47, "magnetic_order": "none"}, "notes_on_the_results": {"notes": ["Among the atoms of Cu, Vzz lies along 2 different directions.", "By Löwdin's projections, Cu's d orbitals hold 9.80 electrons, and dxy + dx²−y² − (dxz + dyz)/2 − dz² is −0.01, with z along the axis of Vzz. These counts move charge from anions to cations, so they compare only between sites with like neighbours, and to about 0.03 electron. A positive imbalance makes Vzz more positive, but uneven p orbitals, which aren't counted, often outweigh it.", "At Ba and Sr, a coarser mesh of k-points may change the gradient by up to a quarter, or by 0.04 × 10²¹ V/m² where it is small."]}, "run_times": {"this_property": ["r²SCAN single point with electric field gradients, 2 runs (6 atoms): 13 s (1,536 k-points) and 37 s (2,880 k-points) on 16 vCPUs.", "r²SCAN single point (6 atoms, 720 k-points): 36 s on 4 vCPUs (AMD EPYC).", "Together these used 16 vCPU-minutes."]}}